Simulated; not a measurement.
{"what": "the Hf 4f XPS line, atom by atom", "series": ["the Hf 4f line in this stack, by the atom's bonds and depth, with typical atoms of the commonest and the most unlike bondings"], "stack": "amorphous HfO₂ and amorphous SiO₂ between TiN(001) electrodes with 1.7 more O per nm²", "model": "The clean cell has 311 atoms and an area of 116 Å², with sides of 10.8 and 10.8 Å. It repeats the electrode and the oxide with no vacuum, so it's a shorted capacitor with two interfaces, whose outer planes of metal are 23.0 Å apart. The amorphous HfO₂ lies at interface 1 and reaches 12.2 Å from it, and the amorphous SiO₂ at interface 2. The electrode is 5 atomic planes of rock-salt TiN(001). It has r²SCAN's lattice. The oxide has 2 O atoms beyond its formula for each interface. So thin a glass lies partly in layers along the electrodes. The clean stack has fields of its own, which a charged defect feels: its bands fall towards the boundary between the oxides from both sides, by about 1.2 eV through the SiO₂. The learned potential PET-MAD melted the oxide and cooled it over 19 ps to its bulk's density, with springs that kept the electrode whole, the silica fully bonded and the layers from mixing. r²SCAN took the lowest of 3 such stacks, tried 56 local disturbances on it (none of the last round lowered it by over 0.06 eV), and relaxed its atoms and period. It is one model, and a real interface has many structures. A barrier comes from a straight line through the oxide's inner potentials, extended towards the metal, though in a glass they can bend. ", "method": "XPS binding energies by ΔSCF in VASP 6.6.1, with plane waves to 420 eV and PAW potentials, in the meta-GGA r²SCAN, the meta-GGA LAK and the GGA PBEsol, each self-consistent. A binding energy is the total energy with one core electron taken from one atom, less the ground state's, with the atoms held. The valence electrons relax about the hole. The hole is spherical and has no spin, and the other core electrons are frozen, so there are no multiplets, spin–orbit splittings, satellites or widths. The structures were relaxed beforehand in our DFT code's r²SCAN. The runs have the one k-point (¼, ¼, 0), 0.2 eV of Gaussian smearing and no spin. The electron goes to the Fermi level, so the cell stays neutral. The hole's periodic images are removed by this study's own model of a Gaussian charge between grounded plates, with the oxide's calculated optical permittivity. The metal's electrons screen the hole, partly on its own atom, whose gain is counted in the bands within about 1 eV of the Fermi level. Holes are made only in the metal and within about 5.5 Å of it, since in so small a cell a further one and its images can pull the oxide's conduction band down to the Fermi level. The PAW files are Hf_sv_GW, N, O, Si_GW and Ti_sv. Where mixing didn't settle, a run went on by direct minimisation, and any error from FEXCP is that first try's.", "known_errors": "Against measurements, this study's HSE06 values (r²SCAN's at metals) were off on average by 0.32 eV (28.4%) in 55 shifts of atoms at interfaces or defects (with the right sign in 50 of the 51 of 0.3 eV or more), 0.33 eV (12.1%) in 16 shifts between layers (with the right sign in 16 of the 16 of 0.3 eV or more) and 0.42 eV (42% of a typical shift of 1 eV) in 38 lines counted from another element's or from a metal's Fermi level. Our marks are 25% with nine right signs in ten for each of the first two groups, and 0.5 eV for the third. By those, the first misses. Without GeO₂'s values, whose miss led us to change Ge's PAW file, the first group was 0.29 eV (26.6%) off, and the first misses. 49 more measured values have no calculated one. A measured peak's assignment to a bonding is itself often inferred, and some were measured on another shell, as Ga's and Ge's 3d. As a test of the frozen core, HSE06's shifts between gas molecules were set against all-electron ΔSCF in PySCF: Hf 4f was, on average over 3 shifts, 0.29 eV (21%) too large. The oxide's binding energies include this model's interface dipole, and are probably too high: against 18 measurements, such stacks' barriers for electrons in our DFT code's HSE06 were 0.8 eV off on average (25%) with oxidised interfaces and 1.3 eV (42%) with stoichiometric ones, mostly too low. In r²SCAN, in two stacks on Ru, a 4 × 4 mesh of k-points lowered the metal's line by 0.12 to 0.13 eV, which can be most of a metal atom's shift, and six of the oxide's by up to 0.06 eV (6% of a shift of 1 eV). In four stacks, twice the area moved eight of the oxide's lines by −0.07 to +0.12 eV. It raised most those whose hole draws part of an electron into the oxide, as happens where the barrier is low. ", "notes": ["No value is given where the hole and its periodic images pull an empty level of the oxide down to the Fermi level, and so draw electrons from the metal, which sudden photoemission need not do. That is so in r²SCAN, LAK and PBEsol for Hf132, Hf195 and Hf230.", "A hole within 3.5 Å of the metal can take much of an electron from it. Its value is then that of this well-screened state, which lies up to about 1 eV under the poorly screened one, may hold only part of the line's intensity, and doesn't count in a mean line. That is so in r²SCAN, LAK and PBEsol for Hf216, Hf205 and Hf156."], "conventions": "A shift is positive where the binding energy is higher, and counts from a layer's mean line in the clean stack: Hf 4f from that of the amorphous HfO₂. A mean line is that of the layer's regular inner atoms, with their mean initial state and the mean screening of up to three of them. In the oxide they are those 3 to 5.5 Å from the metal, which screens them more than it would a thick film, and so unevenly that this zero is uncertain by a few tenths of an eV. A shift's initial-state part is that of the core's Kohn–Sham level in the ground state, and its final-state part is the rest, which comes from how the hole is screened. Each binding energy is calculated as a difference from the same line in a gas. A shift uses no measured value. Bader charges are our DFT code's, in r²SCAN, without the hole. Atoms keep their numbers in the clean stack. A depth counts from the plane that divides two layers, which an interface's own atoms can lie on either side of.", "mean_lines": [{"line": "Hf 4f", "layer": "amorphous HfO₂", "inner_atoms": 5, "of_which_a_hole_counts_in_the_mean": 0, "shift_eV": "the zero", "standard_deviation_of_their_initial_state_shifts_in_PBEsol_eV": 0.24}], "atoms_with_a_hole": [{"atom": "Hf216", "place": "2.2 Å into the amorphous HfO₂ from the electrode's outer plane at interface 1", "bonds_angstrom": {"O177": 1.967, "O224": 2.009, "O206": 2.097, "O223": 2.125, "N115": 2.165, "O232": 2.272}, "bader_charge": 2.61, "Hf 4f binding energy from the Fermi level, less that of gaseous HfF₄ from the vacuum, eV": {"r²SCAN": -9.01, "LAK": -8.85, "PBEsol": -9.02}, "its_gain_of_electrons_with_the_hole_in_r²SCAN": 0.51}, {"atom": "Hf205", "place": "2.5 Å into the amorphous HfO₂ from the electrode's outer plane at interface 1", "bonds_angstrom": {"O308": 2.012, "O214": 2.056, "O164": 2.059, "O165": 2.25, "N113": 2.328, "O217": 2.34, "O155": 2.445}, "bader_charge": 2.69, "Hf 4f binding energy from the Fermi level, less that of gaseous HfF₄ from the vacuum, eV": {"r²SCAN": -8.21, "LAK": -8.04, "PBEsol": -8.28}, "its_gain_of_electrons_with_the_hole_in_r²SCAN": 0.46}, {"atom": "Hf156", "place": "2.9 Å into the amorphous HfO₂ from the electrode's outer plane at interface 1", "bonds_angstrom": {"O232": 2.042, "O217": 2.072, "O160": 2.122, "O141": 2.228, "O206": 2.26, "O213": 2.271, "O223": 2.566}, "bader_charge": 2.68, "Hf 4f binding energy from the Fermi level, less that of gaseous HfF₄ from the vacuum, eV": {"r²SCAN": -7.98, "LAK": -7.82, "PBEsol": -8.01}, "its_gain_of_electrons_with_the_hole_in_r²SCAN": 0.65}, {"atom": "Hf132", "place": "3.6 Å into the amorphous HfO₂ from the electrode's outer plane at interface 1", "bonds_angstrom": {"O181": 1.949, "O158": 2.057, "O160": 2.108, "O183": 2.156, "O180": 2.186, "O232": 2.338}, "bader_charge": 2.69}, {"atom": "Hf195", "place": "3.6 Å into the amorphous HfO₂ from the electrode's outer plane at interface 1", "bonds_angstrom": {"O309": 2.038, "O180": 2.102, "O186": 2.11, "O165": 2.129, "O155": 2.141, "O191": 2.405, "O166": 2.419}, "bader_charge": 2.7}, {"atom": "Hf230", "place": "5.3 Å into the amorphous HfO₂ from the electrode's outer plane at interface 1", "bonds_angstrom": {"O208": 1.909, "O164": 2.017, "O162": 2.089, "O288": 2.09, "O209": 2.103, "O184": 2.412}, "bader_charge": 2.69}], "PBEsol's initial-state shifts of all the Hf atoms, with no hole": [{"layer": "amorphous HfO₂", "bonded_to": "five O and one N", "atoms": 4, "mean_eV": -0.43, "range_eV": [-0.58, -0.06]}, {"layer": "amorphous HfO₂", "bonded_to": "six O and one N", "atoms": 2, "mean_eV": -0.18, "range_eV": [-0.41, 0.06]}, {"layer": "amorphous HfO₂", "bonded_to": "five O", "atoms": 1, "mean_eV": 0.25}, {"layer": "amorphous HfO₂", "bonded_to": "six O", "atoms": 13, "mean_eV": 0.18, "range_eV": [-0.3, 0.75]}, {"layer": "amorphous HfO₂", "bonded_to": "seven O", "atoms": 13, "mean_eV": 0.38, "range_eV": [-0.41, 0.83]}, {"layer": "amorphous HfO₂", "bonded_to": "eight O", "atoms": 2, "mean_eV": -0.02, "range_eV": [-0.09, 0.04]}], "median minutes for one hole on 32 CPUs, with each functional starting from the last one's orbitals": {"PBEsol": 27.2, "r²SCAN": 20.8, "LAK": 15.5}, "run_times": ["single points of the ground state in VASP, in PBEsol, then r²SCAN, then LAK (311 atoms): 2,135 s on 32 vCPUs (AMD EPYC).", "single points with a core hole in VASP, in PBEsol, then r²SCAN, then LAK, 6 runs (311 atoms): 2,721 to 17,104 s each on 32 vCPUs (AMD EPYC, Intel Xeon)."]}